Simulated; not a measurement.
{"formula": "Nb12PtIn3", "space_group": "Pmmm", "property": "orbital make-up of the electronic states", "method": {"name": "r²SCAN, with Löwdin's projections of the states", "program": "our DFT code", "known_error": "In our tests on 61 crystals, our DFT code and VASP agreed within 0.05 eV on a centre and 1 point on a share nine times in ten, but another choice of orbitals often changes a share by 10 to 60% of itself, and typically moves a centre by 0.1 eV, or by 0.3 for an early metal's d and 0.7 for a metal's p."}, "notes": ["Our DFT code projects the states on free atoms' orbitals, made orthogonal by Löwdin's method, and our own script averages over energy, so counts and shares are approximate.", "A shell's centre is the mean energy of the middle 80% of its filled states, over all its element's atoms, and its marks are the means around their 10% and 90% points. Its count includes its share of the bonds, so a formally empty shell has one too.", "Energies are from the Fermi level, and states are counted down to −12 eV, or −17 for Nb 4d, In 5s and In 5p. A shell may have gaps between its marks, so its centre is a mean and needn't be a level. Weight in a distant band can pull a mark far out, and the centre too.", "Densities of states are of both spins, and are converged to about 5%, except beside narrow peaks and in dips. Those at the Fermi level are averaged over about 0.1 eV, so beside a steep edge they take in its tail.", "The rest of the states lies in shells that aren't named, such as most elements' outer s, or in no orbital, as between the atoms. Most metals' empty p shells aren't projected on, so their neighbours' counts and shares take in part of that weight.", "These states are calculated without spin–orbit coupling, which would split In 5p and Pt 5d."], "structure": {"cell": {"a": 5.255, "b": 5.254, "c": 10.613}, "sites": [["Nb", "2m", 0, 0.2564, 0], ["Nb", "2n", 0, 0.2438, 0.5], ["Nb", "2s", 0.5, 0, 0.1165], ["Nb", "2s", 0.5, 0, 0.3694], ["Nb", "4x", 0.2553, 0.5, 0.2437], ["Pt", "1f", 0.5, 0.5, 0], ["In", "1h", 0.5, 0.5, 0.5], ["In", "2q", 0, 0, 0.2502]], "relaxed_in": "r²SCAN", "starting_structure": "a calculated one from the Alexandria database"}, "values": {"filled_shells": {"Nb 4d": {"electrons_per_atom": 4.3, "centre_eV": -1.9, "lower_mark_eV": -4.3, "upper_mark_eV": -0.3}, "Pt 5d": {"electrons_per_atom": 8.7, "centre_eV": -4.39, "lower_mark_eV": -4.9, "upper_mark_eV": -2.4}, "In 5s": {"electrons_per_atom": 1.0, "centre_eV": -6.58, "lower_mark_eV": -7.5, "upper_mark_eV": -3.5}, "In 5p": {"electrons_per_atom": 2.3, "centre_eV": -2.68, "lower_mark_eV": -4.4, "upper_mark_eV": -0.9}}, "states_at_the_fermi_level_per_eV_per_atom": 1.14, "mean_states_per_eV_per_atom_in_ranges_from_the_fermi_level": {"−1.5 to 0 eV": 0.95, "−0.3 to 0 eV": 1.04, "0 to 0.3 eV": 1.2, "0 to 1.5 eV": 0.68}, "shares_at_the_fermi_level_percent": {"Nb 4d": 84, "In 5p": 5, "Pt 5d": 2, "In 5s": 1, "the rest": 8}, "states_at_the_fermi_level_per_eV_per_atom_of_its_element": {"Nb 4d": 1.28, "Pt 5d": 0.46, "In 5s": 0.032, "In 5p": 0.3}}, "ground_state": {"method": "r²SCAN", "program": "our DFT code", "energy_above_hull_meV_per_atom": 22, "magnetic_order": "none"}, "notes_on_the_results": {"notes": ["Within 1.5 eV of the Fermi level the density of states, per eV and atom and averaged over about 0.1 eV, is highest (1.31) at −1.45 eV. Within 1.5 eV of the Fermi level it is lowest (0.41) at −0.75 eV."]}, "run_times": {"this_property": ["Our DFT code, r²SCAN single point with density of states (16 atoms, 196 k-points, 1,183-point k-mesh for the density of states): 71 s on 16 vCPUs (Intel Xeon)."]}}